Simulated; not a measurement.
{"formula": "YZrCu3", "space_group": "Cmcm", "property": "electric field gradients and quadrupole couplings", "method": {"name": "r²SCAN", "program": "dft", "known_error": "In our tests on 74 crystals, none a known magnet or with a U, 83 quadrupole couplings lay typically 10% from the measured ones, but small ones can be far off, and in four salts with nearly degenerate d orbitals Fe's Mössbauer splittings were mostly 1.6 to 3 times too large."}, "notes": ["The gradients are for atoms at rest. Vzz is the tensor's principal value of largest size. A coupling is the size of eQVzz/h, for the isotope's tabulated quadrupole moment Q (Stone, IAEA, INDC(NDS)-0833, 2021). A site's number counts its element's sites in the structure's order.", "The gradients are those of the magnetic state, whose order, uneven filling of the orbitals or slight distortion can give a site a gradient or an asymmetry that the structure's symmetry forbids. Where it makes a site's atoms differ, the largest is given. An NQR line leaves out the hyperfine field of that order, which would split it."], "caution": "Some of these results are doubtful; see the notes after them.", "structure": {"cell": {"a": 3.44, "b": 24.824, "c": 4.171}, "sites": [["Y", "4c", 0, 0.0756, 0.25], ["Zr", "4c", 0, 0.7906, 0.25], ["Cu", "4c", 0, 0.377, 0.25], ["Cu", "4c", 0, 0.4755, 0.25], ["Cu", "4c", 0, 0.6783, 0.25]], "relaxed_in": "r²SCAN", "starting_structure": "a calculated one from the Alexandria database"}, "values": {"sites": {"Y": {"Vzz_1e21_V_per_m2": -1.23, "asymmetry": 0.19}, "Zr": {"Vzz_1e21_V_per_m2": -4.41, "asymmetry": 0.11, "isotope": "91Zr", "quadrupole_coupling_size_MHz": 18.7, "highest_NQR_line_MHz": 5.61}, "Cu1": {"Vzz_1e21_V_per_m2": 6.79, "asymmetry": 0.2, "Vzz_axis": "along a", "isotope": "63Cu", "quadrupole_coupling_size_MHz": 36.1, "highest_NQR_line_MHz": 18.2}, "Cu2": {"Vzz_1e21_V_per_m2": 5.91, "asymmetry": 0.19, "Vzz_axis": "along a", "isotope": "63Cu", "quadrupole_coupling_size_MHz": 31.4, "highest_NQR_line_MHz": 15.8}, "Cu3": {"Vzz_1e21_V_per_m2": 4.82, "asymmetry": 0.96, "Vzz_axis": "along a", "isotope": "63Cu", "quadrupole_coupling_size_MHz": 25.7, "highest_NQR_line_MHz": 14.7}}}, "ground_state": {"method": "r²SCAN", "program": "dft", "energy_above_hull_meV_per_atom": 33, "magnetic_order": "ferromagnetic", "kind_of_order_is_decided_in_this_method": false}, "notes_on_the_results": {"notes": ["By Löwdin's projections, Cu1's d orbitals hold 9.69 electrons, and dxy + dx²−y² − (dxz + dyz)/2 − dz² is 0.00, with z along the axis of Vzz; Cu2's d orbitals hold 9.73 electrons, and dxy + dx²−y² − (dxz + dyz)/2 − dz² is −0.02, with z along the axis of Vzz; Cu3's d orbitals hold 9.66 electrons, and dxy + dx²−y² − (dxz + dyz)/2 − dz² is −0.03, with z along the axis of Vzz. These counts move charge from anions to cations, so they compare only between sites with like neighbours, and to about 0.03 electron. A positive imbalance makes Vzz more positive, but uneven p orbitals, which aren't counted, often outweigh it.", "At Y and Zr, a coarser mesh of k-points may change the gradient by up to a quarter, or by 0.04 × 10²¹ V/m² where it is small.", "Where the asymmetry is near 1, Vzz's sign and axis say little.", "The remaining notes are on the crystal's structure and ground state.", "The magnetic order is undecided, since the lowest states are too close to rank with confidence. DFT often gives a metal weak moments that the real one lacks, so this one's may not be real."]}, "run_times": {"this_property": ["r²SCAN single point with electric field gradients, 2 runs (10 atoms, spin-polarised): 94 s (1,280 k-points) and 2.4 min (2,500 k-points) on 16 vCPUs (AMD EPYC).", "r²SCAN single point (10 atoms, 540 k-points, spin-polarised): 51 s on 16 vCPUs (AMD EPYC).", "Together these used 77 vCPU-minutes."]}}